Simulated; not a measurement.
{"formula": "Cu2CdGeS4", "space_group": "I-42m", "property": "effective masses", "method": {"name": "r²SCAN without spin–orbit coupling or phonons, as the bare bands' conductivity masses, averaged over each edge's carriers at 300 K", "program": "The DFT code and BoltzTraP2 26.3.1"}, "notes": ["A carrier's mass is the harmonic mean over directions.", "The distance to the next band is the least at one k-point, among the states within 0.1 eV of the edge.", "Spin–orbit coupling splits a degenerate valence top, and can make the holes' density-of-states mass lighter.", "The remaining notes are on the crystal's structure and ground state.", "r²SCAN puts Cu's and Ag's filled d levels too high, so such a compound's gap is typically 0.6 to 1.1 eV too narrow, and can close."], "caution": "Some of these results are doubtful; see the notes after them.", "values": {"electron_mass_mₑ": 0.16, "electron_masses_by_direction_mₑ": {"in the ab plane": 0.17, "along c": 0.15}, "electron_density_of_states_mass_mₑ": 0.15, "effective_density_of_conduction_states_at_300_K_per_cm3": 1.4e+18, "conduction_bottom_at": "Γ", "distance_to_the_next_conduction_band_eV": 1.4, "hole_mass_mₑ": 0.88, "hole_masses_by_direction_mₑ": {"in the ab plane": 0.9, "along c": 0.85}, "hole_density_of_states_mass_mₑ": 2.2, "effective_density_of_valence_states_at_300_K_per_cm3": 8.1e+19, "valence_top_at": "Γ", "distance_to_the_next_valence_band_eV": 0.0}, "structure": {"cell": {"a": 5.495, "c": 10.474}, "sites": [["Cu", "4d", 0, 0.5, 0.25], ["Cd", "2a", 0, 0, 0], ["Ge", "2b", 0, 0, 0.5], ["S", "8i", 0.2267, 0.2267, 0.3663]], "relaxed_in": "r²SCAN", "starting_structure": "a calculated one from the Alexandria database"}, "ground_state": {"method": "r²SCAN", "program": "dft", "energy_above_hull_meV_per_atom": 0, "magnetic_order": "none"}, "notes_on_the_results": {"notes": ["Two bands meet at the valence top.", "The gap of these bands, 0.76 eV, is well under HSE06's with spin–orbit coupling, 1.58, so a light band's mass is probably too light."], "on_the_method": {"known_error": "These bands' gap is far from HSE06's, which our tests don't cover, and a light band's mass can then be off by a factor of two or more."}}, "run_times": {"this_property": ["r²SCAN single point with band energies, 2 runs (8 atoms, 147 k-points): 13 s (bands at 46 k-points) and 23 s (bands at 105 k-points) on 4 vCPUs (AMD EPYC).", "r²SCAN single point with band energies, 4 runs (8 atoms, 147 k-points): from 9 s to 20 s (both of those: bands at 320 k-points) on 16 vCPUs (AMD EPYC), summing to 56 s.", "BoltzTraP2, band interpolation and Boltzmann transport (8 atoms, 4 bands, 561 irreducible k-points): 21 s on 4 vCPUs (AMD EPYC).", "Together these used 19 vCPU-minutes."]}}